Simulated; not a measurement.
{"formula": "ZnGa2O4", "space_group": "Imma", "property": "Seebeck coefficient against doping and temperature", "of": {"carriers": "electrons"}, "method": {"name": "Boltzmann equation at a constant relaxation time, on HSE06's bands with spin–orbit coupling, as our own script fitted them to its levels and r²SCAN's", "program": "The DFT code and BoltzTraP2 26.3.1"}, "notes": ["BoltzTraP2 interpolated the bands from 281 k-points that symmetry leaves distinct, and misses further points near the edges by about 1 meV.", "Each mass is that of one parabolic band with as many electrons and the same conductivity or Seebeck coefficient.", "The values without an axis are for grains of all orientations side by side.", "While one sign of carrier conducts, the coefficient depends on how the relaxation time changes with energy, and not on its length. The second set of values has scattering in proportion to the density of states, which in doped crystals missed measurements by more, nearly always falling short, and sometimes had the wrong sign.", "The highest power factor is sought among the dopings of 10¹⁷ to 10²¹ per cm³ that give the coefficient the carriers' own sign, and leave the Fermi level within 0.5 eV of the gap.", "Doping only moves the Fermi level in the static crystal's bands, which is crude at 10²¹ per cm³. Phonon drag and polarons are left out, and whether the crystal can be so doped or so heated isn't calculated.", "The remaining notes are on the crystal's structure and ground state.", "The gap of an oxide of Zn, Cd, In or tetravalent Sn in r²SCAN is often half the real one."], "caution": "Some of these results are doubtful; see the notes after them.", "values": {"net_doping_per_cm3": [1e+18, 1e+19, 1e+20, 1e+21], "seebeck_coefficient_microvolt_per_K": {"300 K": [-323, -144, -38, null], "600 K": [-413, -222, -74, null], "900 K": [-466, -272, -106, null]}, "seebeck_coefficient_with_scattering_by_density_of_states_microvolt_per_K": {"300 K": [-274, -106, -22, null], "600 K": [-364, -177, -45, null], "900 K": [-416, -224, -69, null]}, "seebeck_coefficient_by_axis_microvolt_per_K": {"a": {"300 K": [-323, -144, -38, null], "600 K": [-413, -222, -74, null], "900 K": [-466, -272, -106, null]}, "b": {"300 K": [-323, -144, -38, null], "600 K": [-413, -222, -74, null], "900 K": [-466, -272, -106, null]}, "c": {"300 K": [-323, -144, -38, null], "600 K": [-413, -222, -74, null], "900 K": [-466, -272, -106, null]}}, "conductivity_over_relaxation_time_1e18_per_ohm_m_s": {"300 K": [0.1, 1.0, 9.5, null], "600 K": [0.1, 1.0, 9.4, null], "900 K": [0.099, 0.98, 9.2, null]}, "conductivity_over_relaxation_time_by_axis_1e18_per_ohm_m_s": {"a": {"300 K": [0.11, 1.1, 9.8, null], "600 K": [0.11, 1.0, 9.7, null], "900 K": [0.1, 1.0, 9.6, null]}, "b": {"300 K": [0.1, 1.0, 9.2, null], "600 K": [0.098, 0.97, 9.1, null], "900 K": [0.096, 0.95, 8.9, null]}, "c": {"300 K": [0.1, 1.0, 9.5, null], "600 K": [0.1, 1.0, 9.4, null], "900 K": [0.098, 0.98, 9.2, null]}}, "fermi_level_above_the_conduction_band_bottom_eV": {"300 K": [-0.03, 0.05, 0.28, null], "600 K": [-0.12, 0.02, 0.27, null], "900 K": [-0.23, -0.03, 0.26, null]}, "conductivity_mass_in_electron_masses": {"300 K": [0.27, 0.27, 0.3, null], "600 K": [0.28, 0.28, 0.3, null], "900 K": [0.29, 0.29, 0.31, null]}, "seebeck_mass_in_electron_masses": {"300 K": [0.26, 0.27, 0.27, null], "600 K": [0.27, 0.27, 0.28, null], "900 K": [0.27, 0.27, 0.28, null]}, "highest_power_factor_over_relaxation_time_1e10_W_per_m_K2_s": {"300 K": 2.1, "600 K": 5.9, "900 K": 11}, "doping_at_that_power_factor_per_cm3": {"300 K": 1e+19, "600 K": 3e+19, "900 K": 6e+19}, "seebeck_coefficient_at_that_power_factor_microvolt_per_K": {"300 K": -131, "600 K": -133, "900 K": -134}, "gap_of_these_bands_eV": 3.37}, "structure": {"cell": {"a": 5.811, "b": 5.934, "c": 8.328}, "sites": [["Zn", "4c", 0.25, 0.25, 0.25], ["Ga", "4a", 0, 0, 0], ["Ga", "4e", 0, 0.25, 0.6347], ["O", "8h", 0, 0.005, 0.2354], ["O", "8i", 0.2352, 0.25, 0.9979]], "relaxed_in": "r²SCAN", "starting_structure": "a guess, made by putting other elements into another crystal's structure, and relaxing or resizing it with learned potentials"}, "ground_state": {"method": "r²SCAN", "program": "dft", "energy_above_hull_meV_per_atom": 57, "magnetic_order": "none"}, "notes_on_the_results": {"notes": ["The bands are r²SCAN's, corrected by a fit to HSE06's own levels at 38 k-points. Near the edges the fit misses a point that is left out of it by about 3 meV, on average.", "The bands have a gap of 3.37 eV, against a gap of 2.08 eV in r²SCAN with spin–orbit coupling.", "Within 0.3 eV of their bottom, the conduction bands have minima at Γ (one valley).", "A null Seebeck coefficient at one doping is where the Fermi level would lie over 0.5 eV beyond the gap, which wasn't calculated.", "The remaining notes are on the crystal's structure and ground state.", "The crystal lies 57 meV per atom above another structure of this formula, one from the Materials Project in space group Fd-3m."], "on_the_method": {"known_error": "In our only tests with gaps over 1 eV in r²SCAN, on three oxides and TiCoSb, whose gaps reach 2.2 eV, it fell short of all 14 measured coefficients, typically by a third."}}, "run_times": {"this_property": ["r²SCAN+SOC single point with band energies, 7 runs (14 atoms, 4×4×4 k-mesh): from 8 s (bands at 8 k-points) to 24 s (bands at 91 k-points) on 16 vCPUs (AMD EPYC), summing to 1.8 min.", "Gaussian-process model of a hybrid's correction to the bands, 3 runs: 1 to 2 s each on 4 vCPUs, summing to 5 s.", "HSE06+SOC single point with band energies, 2 runs (14 atoms, 3×3×3 k-mesh, light settings): 75 s (bands at 12 k-points) and 85 s (bands at 18 k-points) on 16 vCPUs (AMD EPYC).", "BoltzTraP2, band interpolation and Boltzmann transport (14 atoms, 8 bands, 281 irreducible k-points): 8 s on 4 vCPUs (AMD EPYC).", "BoltzTraP2, band interpolation and search for valleys (14 atoms, 8 bands, 281 irreducible k-points): 4 s on 4 vCPUs (AMD EPYC).", "Together these used 73 vCPU-minutes."]}}